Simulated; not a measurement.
{"fragment": "CoH(PF3)4", "formula": "CoP4HF12", "face": "CoSi₂(110)", "about": "Part of a network of reactions for the thermal atomic layer deposition of CoSi2 on itself. The slab was cut from the crystal at rev-vdW-DF2's lattice (a = 5.349 Å), and is 7.6 Å thick, with its lowest 60% of atoms held and Co and Si outermost. In rev-vdW-DF2 its surface energy is 16% above that of the lowest face that was tried, (111), at chemical potentials midway between those of the film's equilibria with its two neighbouring solids. In rev-vdW-DF2's tests of this slab with Cl, CO and an adatom, a finer k-mesh than the energies' moved an energy of adsorption by up to 0.03 eV (1.8%), a wider cell (where the site was the same) by 0.02 eV (1.3%), and more held layers by 0.03 eV (1.8%), where the percentages are of those energies' mean size.", "method": "Plane-wave PAW DFT. rev-vdW-DF2 made the structures and vibrations, from starts that learned potentials proposed, and r²SCAN+rVV10, optB88-vdW and RPBE are single points on those structures. optB88-vdW is close kin to rev-vdW-DF2, so their agreement shows little, and RPBE has no dispersion, so it binds large fragments too weakly. A star marks what is adsorbed. Each fragment is alone in its cell on a clean face, where a film that grows is crowded and rough. Energies are electronic, with no zero-point energy unless they say so. The slab is Co40Si80, with its lowest 72 atoms held, in a cell of 1.62 nm² by 27.5 Å, with a dipole correction. Its k-mesh is 2×2 shifted for structures and 2×2 shifted for energies, which are extrapolated from a Gaussian smearing of 0.2 eV. Each energy had a search for lower electronic states. rev-vdW-DF2's also tested for a magnet, and the other methods have spin only where it found one. Free molecules and solids were relaxed in rev-vdW-DF2 too, in cells and meshes of their own, and each method has one cutoff for them and the slab. Atoms count as bonded within 1.22 times the sum of their covalent radii plus 0.1 Å, and hollows of different stacking aren't told apart. Wavenumbers are with the slab held still, so by the reduced mass the stretch of a bond to one of its atoms is too low, by up to about half where that atom is much the lighter.", "search": "The learned potential PET-MAD relaxed 112 starts, which were made by bringing the free molecule down onto the face, so a form that lies behind a barrier isn't among them. It then tried 96 changes to the lowest. Another learned potential relaxed 144 more starts. DFT relaxed 4 of the proposed structures. Its metal stayed off the slab. ", "known_errors": ["Against 9 binding energies of H, O and small molecules on Ru, Rh and Ir, derived from measurements, the mean absolute error was 0.33 eV (29% of the mean size) in rev-vdW-DF2, 0.49 (43%) in r²SCAN+rVV10, 0.33 (29%) in optB88-vdW and 0.29 (25%) in RPBE. In rev-vdW-DF2, all of them were too strong. RPBE's error is mostly that of NH₃ and two alkanes, which it binds too weakly or not at all. In rev-vdW-DF2, 7 differences between them of over 0.2 eV (0.61 on average) were 25% off, and 100% had the right sign. So rev-vdW-DF2 missed our pass mark (0.2 eV and 25%, with differences under 50% off and 85% right in sign). Trends between faces are barely tested. No measured case had a halogen, a precursor or a large ligand, or was on Mo or a compound.", "In all 26 whole reactions that were checked against tabulated enthalpies (of metal halides, carbonyls and RuO₄), all four methods put the way from the gaseous precursor to the film too far uphill, by a mean 1.6 to 1.9 eV a molecule (47% to 57% of the mean size). Their spread doesn't show this error, and how it's shared among the steps is unknown.", "A random 75 early fragments were searched again, about three times as hard and from another seed. In rev-vdW-DF2 that found a state over 0.1 eV lower (3% of a mean formation energy) in 6 of them, by at most 0.8 eV. The larger ones among them had had about 50 to 65 starts on PET-MAD, where later ones have 112."], "adsorption_energy_eV": {"reaction": "CoH(PF3)4(g) → CoH(PF3)4*", "rev-vdW-DF2": -0.54, "r²SCAN+rVV10": -0.65, "optB88-vdW": -0.75, "RPBE": 0.27, "range": "1.02 eV, 185% of their mean size (0.21 eV without RPBE)", "signs": "differ, but only by RPBE's"}, "formation_energy_eV": {"reaction": "Co(solid) + 12 HF(g) + 4 PH3(g) → CoH(PF3)4* + 11.5 H2(g)", "rev-vdW-DF2": -8.24, "r²SCAN+rVV10": -9.08, "optB88-vdW": -8.95, "RPBE": -5.22, "range": "3.86 eV, 49% of their mean size (0.84 eV without RPBE)", "signs": "agree"}, "desorption": {"about": "Whole, by detailed balance with an ideal gas, assuming that every collision sticks with no barrier, on 15 sites a nm². It may react sooner. The adsorbate's atoms vibrate harmonically on a rigid slab, with imaginary modes and those under 50 cm⁻¹ raised to that, which understates the entropy of what is loosely bound.", "°C": [200, 300, 400], "rev-vdW-DF2_zero_point_change_on_adsorbing_eV": 0.01, "free_energy_of_adsorption_at_10_Pa_eV": {"rev-vdW-DF2": [0.83, 1.11, 1.38], "r²SCAN+rVV10": [0.73, 1.0, 1.27], "optB88-vdW": [0.63, 0.9, 1.18]}, "log10_rate_constant_per_s": {"rev-vdW-DF2": [12.5, 13.3, 13.8], "r²SCAN+rVV10": [11.3, 12.4, 13.0], "optB88-vdW": [10.3, 11.5, 12.3], "range": [2.2, 1.8, 1.5]}, "unbound_at_this_structure_or_too_weakly_bound_for_a_rate_in": ["RPBE"]}, "in_rev-vdW-DF2": {"bonded": "no bond to the slab", "bonds_to_the_slab_Å": "none, and the nearest contact is 3.16 Å", "own_bonds_Å": {"Co1–P3": 2.06, "F2–P3": 1.58, "P3–F4": 1.58, "P3–F5": 1.58, "Co1–P7": 2.06, "F6–P7": 1.58, "P7–F8": 1.58, "P7–F9": 1.58, "Co1–P11": 2.06, "F10–P11": 1.58, "P11–F12": 1.58, "P11–F13": 1.58, "Co1–P15": 2.08, "F14–P15": 1.57, "P15–F16": 1.57, "P15–F17": 1.57, "Co1–H18": 1.5}, "bader_charge_e": -0.14, "bader_charges_e": {"Co1": 0.01, "F2": -0.81, "P3": 2.38, "F4": -0.79, "F5": -0.81, "F6": -0.79, "P7": 2.38, "F8": -0.81, "F9": -0.81, "F10": -0.81, "P11": 2.38, "F12": -0.81, "F13": -0.79, "F14": -0.79, "P15": 2.41, "F16": -0.79, "F17": -0.79}, "work_function_eV": {"clean": 5.1, "with_it": 5.03}, "largest_move_of_a_slab_atom_Å": 0.05, "wavenumbers_cm-1": "7i 5 14 25 26 27 37 40 41 47 52 53 71 72 76 176 181 181 204 211 213 215 222 223 327 330 334 342 347 348 357 359 387 388 399 487 488 503 508 628 644 792 794 809 812 817 818 824 828 851 859 860 898 1905", "poses_and_their_eV_above_it_on_the_structures_mesh": [["no bond to the slab", 0.0], ["no bond to the slab", 0.02]], "structure_Å": "Co1 0.00 0.00 4.41; F2 -1.60 2.49 3.34; P3 -1.71 1.13 4.12; F4 -2.55 1.65 5.36; F5 -2.90 0.51 3.30; F6 -0.23 -3.06 5.24; P7 -0.14 -2.03 4.05; F8 1.00 -2.75 3.23; F9 -1.36 -2.57 3.21; F10 1.83 2.24 3.18; P11 1.81 0.92 4.04; F12 2.93 0.14 3.25; F13 2.72 1.43 5.23; F14 -1.16 -0.66 7.27; P15 0.05 -0.03 6.48; F16 0.14 1.34 7.26; F17 1.22 -0.78 7.21; H18 -0.03 0.02 2.91"}, "run_times": ["a search for a fragment's poses with the learned potential PET-MAD (138 atoms): 1,746 s on 16 vCPUs (Intel Xeon).", "relaxations with a learned potential, and not DFT (138 atoms): 33 s on one shared H100.", "rev-vdW-DF2 relaxation of a slab, 5 runs (120 to 138 atoms): 55 to 810 s each on 16 vCPUs (AMD EPYC, Intel Xeon).", "rev-vdW-DF2 single point on a slab, with a search for lower electronic states, 3 runs (120 to 138 atoms): 70 to 469 s each on 16 vCPUs (AMD EPYC, Intel Xeon).", "r²SCAN+rVV10 single point on a slab, with a search for lower electronic states, 2 runs (120 to 138 atoms): 187 to 239 s each on 16 vCPUs (AMD EPYC).", "optB88-vdW single point on a slab, with a search for lower electronic states, 2 runs (120 to 138 atoms): 33 to 175 s each on 16 vCPUs (AMD EPYC, Intel Xeon).", "RPBE single point on a slab, with a search for lower electronic states, 2 runs (120 to 138 atoms): 42 to 49 s each on 16 vCPUs (AMD EPYC).", "rev-vdW-DF2 force constants of an adsorbate by finite differences in the DFT code, 3 runs (138 atoms): 1,179 to 2,866 s each on 16 vCPUs (AMD EPYC, Intel Xeon)."]}